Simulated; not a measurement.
{"formula": "C26H26BrN3O3", "space_group": "P1", "property": "refractive index and optical absorption", "method": {"name": "r²SCAN+rVV10 by independent particles, moved to HSE06's gap, without excitons, local fields, phonons or spin–orbit coupling", "program": "dft", "known_error": "In our tests on three crystals of molecules or rare-gas atoms the refractive index was 6 to 9% too high, partly because their relaxed cells are denser than the measured ones."}, "notes": ["Local fields, which are strong in a molecule or a molecular ion, would lower the index most along its bonds, and can halve the birefringence, though they hardly changed a carbonate's.", "The onsets rest on HSE06's gap, which is too narrow in such crystals, and leave out excitons, which lower a real edge and so take back much of that error, or reverse it. In our two tests, that gap lay 0.3 and 0.4 eV above the measured edge of absorption.", "Coordinates of k are in the reciprocal axes of the conventional cell.", "The remaining notes are on the crystal's structure and ground state.", "In a crystal of molecules, the gap in r²SCAN+rVV10 was typically 35 to 45% narrower than by G₀W₀ in our tests."], "structure": {"cell": {"a": 5.307, "b": 10.571, "c": 10.847, "alpha": 73.38, "beta": 88.08, "gamma": 78.44}, "sites": [["C", "1a", 0, 0, 0], ["C", "1a", 0.0002, 0.1748, 0.3035], ["C", "1a", 0.0536, 0.5544, 0.5782], ["C", "1a", 0.0774, 0.6053, 0.1637], ["C", "1a", 0.173, 0.043, 0.5273], ["C", "1a", 0.2314, 0.1283, 0.3952], ["C", "1a", 0.3439, 0.6952, 0.8329], ["C", "1a", 0.3397, 0.2478, 0.4054], ["C", "1a", 0.406, 0.5555, 0.8844], ["C", "1a", 0.4286, 0.9401, 0.3117], ["C", "1a", 0.4668, 0.7785, 0.8764], ["C", "1a", 0.5182, 0.2772, 0.0153], ["C", "1a", 0.5913, 0.5, 0.983], ["C", "1a", 0.6536, 0.5372, 0.4294], ["C", "1a", 0.6611, 0.7231, 0.9733], ["C", "1a", 0.7077, 0.7495, 0.2576], ["C", "1a", 0.7229, 0.5823, 0.0272], ["C", "1a", 0.7228, 0.4385, 0.5457], ["C", "1a", 0.7351, 1.0055, 0.8277], ["C", "1a", 0.7813, 0.6442, 0.386], ["C", "1a", 0.8004, 0.8059, 0.0221], ["C", "1a", 0.8348, 0.9319, 0.9535], ["C", "1a", 0.9177, 0.5138, 0.1338], ["C", "1a", 0.9209, 0.7451, 0.155], ["C", "1a", 0.9247, 0.4482, 0.6183], ["C", "1a", 0.9805, 0.6522, 0.4625], ["H", "1a", 0.0415, 0.4282, 0.111], ["H", "1a", 0.0528, 0.806, 0.1718], ["H", "1a", 0.0578, 0.2115, 0.2044], ["H", "1a", 0.0841, 0.7339, 0.4307], ["H", "1a", 0.0308, 0.1045, 0.5724], ["H", "1a", 0.0937, 0.9578, 0.5202], ["H", "1a", 0.1648, 0.5604, 0.2599], ["H", "1a", 0.2131, 0.5598, 0.6349], ["H", "1a", 0.2334, 0.6175, 0.0959], ["H", "1a", 0.1936, 0.7392, 0.759], ["H", "1a", 0.1951, 0.3137, 0.4449], ["H", "1a", 0.3055, 0.4914, 0.8509], ["H", "1a", 0.3108, 0.3089, 0.0235], ["H", "1a", 0.3922, 0.3048, 0.3103], ["H", "1a", 0.3468, 1.0073, 0.5885], ["H", "1a", 0.4072, 0.8863, 0.8378], ["H", "1a", 0.5096, 0.2129, 0.4691], ["H", "1a", 0.4958, 0.5302, 0.3723], ["H", "1a", 0.5597, 0.2703, 0.9178], ["H", "1a", 0.5298, 0.7335, 0.2219], ["H", "1a", 0.5838, 0.1801, 0.0853], ["H", "1a", 0.6224, 0.3557, 0.5791], ["H", "1a", 0.8139, 0.921, 0.2856], ["H", "1a", 0.8157, 0.4681, 0.2194], ["H", "1a", 0.8695, 0.2569, 0.3286], ["H", "1a", 0.8945, 0.0955, 0.3099], ["O", "1a", 0.2343, 0.8929, 0.3185], ["O", "1a", 0.4494, 0.0519, 0.3412], ["O", "1a", 0.655, 0.3676, 0.0467], ["N", "1a", 0.1414, 0.058, 0.0285], ["N", "1a", 0.6576, 0.8856, 0.2696], ["N", "1a", 0.6609, 0.0736, 0.7266], ["Br", "1a", 0.0334, 0.3117, 0.7736]], "relaxed_in": "r²SCAN+rVV10", "starting_structure": "a measured one from the Crystallography Open Database"}, "values": {"refractive_index_at_long_wavelengths": 1.76, "electronic_permittivity": 3.09, "refractive_index_at_589_nm": 1.82, "refractive_index_at_589_nm_by_polarisation": {"at 49° from a": 1.58, "at 41° from c": 1.87, "at 24° from b": 1.99}, "birefringence_at_long_wavelengths": 0.33, "birefringence_at_589_nm": 0.411, "abbe_number": 14, "onset_of_direct_absorption_at_1_per_μm_eV": 3.18, "onset_above_band_gap_eV": 0.02, "onset_of_direct_absorption_at_10_per_μm_eV": 3.24, "direct_absorption_at_589_nm_per_μm": 0, "efficiency_of_an_ideal_solar_cell_0.5_μm_thick_by_direct_absorption_percent": 1.8}, "ground_state": {"method": "r²SCAN+rVV10", "program": "dft", "energy_above_hull_meV_per_atom": 225, "magnetic_order": "none"}, "notes_on_the_results": {"notes": ["Every transition is moved up by 0.76 eV, which makes the least direct gap 3.18 eV, as in HSE06. That is also its band gap, to within 0.02 eV.", "The transition across r²SCAN+rVV10's least direct gap, at the zone-boundary point k = (0.5, 0, −0.5), is weak: its Kane energy 2|p|²/m is 0.07 eV, as a mean over polarisations. The first transition at that point whose mean Kane energy is 1 eV or more lies 2.08 eV higher. But absorption is strong just above that gap, so the transition across the least direct gap doesn't describe the edge.", "Some polarisation reaches 1 per μm at 3.18 eV, and at 3.93 eV all of them do, a spread of 0.75 eV. The first polarisation lies at 29° from a and the last at 30° from a, 43° apart. In between, the strongest absorption falls back to 0.00 per μm, at 3.67 eV.", "Up to 10 eV, the mean ε₂, smoothed by 0.1 eV, has 6 peaks, of which the lowest in energy and the most prominent are 3.6 at 3.9 eV, 2.2 at 5.5 eV, 2.8 at 5.9 eV and 1.7 at 8.3 eV.", "Sunlight (AM1.5G) offers 1.2 mA/cm² above the band gap of 3.16 eV, of which a film 500 nm thick on a mirror, with no reflection at its front, absorbs 0.7. With only the radiative loss of a perfect absorber with that gap, a film's efficiency would be 1.8%."]}, "run_times": {"this_property": ["HSE06 single point with band energies (59 atoms, 20 k-points, bands at 7 k-points): 40 s on 32 vCPUs (AMD EPYC).", "r²SCAN+rVV10 single point with independent-particle optics (59 atoms, 36 k-points, 18-point k-mesh for the optics, 225 bands, k·p interpolation between the k-points): 48 s on 16 vCPUs (AMD EPYC).", "r²SCAN+rVV10 single point with independent-particle optics (59 atoms, 36 k-points, 1 k-point for the optics, 76 empty bands): 55 s on 16 vCPUs (AMD EPYC).", "Together these used 49 vCPU-minutes."]}}